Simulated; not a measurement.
{"formula": "Sc4Cu3Au", "space_group": "Pmmm", "property": "orbital make-up of the electronic states", "method": {"name": "r²SCAN, with Löwdin's projections of the states", "program": "our DFT code", "known_error": "In our tests on 61 crystals, our DFT code and VASP agreed within 0.05 eV on a centre and 1 point on a share nine times in ten, but another choice of orbitals often changes a share by 10 to 60% of itself, and typically moves a centre by 0.1 eV, or by 0.3 for an early metal's d and 0.7 for a metal's p."}, "notes": ["Our DFT code projects the states on free atoms' orbitals, made orthogonal by Löwdin's method, and our own script averages over energy, so counts and shares are approximate.", "A shell's centre is the mean energy of the middle 80% of its filled states, over all its element's atoms, and its marks are the means around their 10% and 90% points. Its count includes its share of the bonds, so a formally empty shell has one too.", "Energies are from the Fermi level, and states are counted down to −12 eV, or −17 for Sc 3d. A shell may have gaps between its marks, so its centre is a mean and needn't be a level. Weight in a distant band can pull a mark far out, and the centre too.", "Densities of states are of both spins, and are converged to about 5%, except beside narrow peaks and in dips. Those at the Fermi level are averaged over about 0.1 eV, so beside a steep edge they take in its tail.", "The rest of the states lies in shells that aren't named, such as most elements' outer s, or in no orbital, as between the atoms. Most metals' empty p shells aren't projected on, so their neighbours' counts and shares take in part of that weight.", "The d shell of Sc is wide enough to take in part of the neighbours' states, so its weight in the filled states and at the Fermi level can be too high.", "These states are calculated without spin–orbit coupling, which would split Au 5d."], "structure": {"cell": {"a": 3.301, "b": 4.628, "c": 9.224}, "sites": [["Sc", "1a", 0, 0, 0], ["Sc", "1c", 0, 0, 0.5], ["Sc", "2r", 0, 0.5, 0.2417], ["Cu", "1f", 0.5, 0.5, 0], ["Cu", "2s", 0.5, 0, 0.2463], ["Au", "1h", 0.5, 0.5, 0.5]], "relaxed_in": "r²SCAN", "starting_structure": "a calculated one from the Alexandria database"}, "values": {"filled_shells": {"Sc 3d": {"electrons_per_atom": 1.9, "centre_eV": -1.97, "lower_mark_eV": -4.8, "upper_mark_eV": -0.3}, "Cu 3d": {"electrons_per_atom": 9.7, "centre_eV": -3.28, "lower_mark_eV": -3.8, "upper_mark_eV": -2.7}, "Au 5d": {"electrons_per_atom": 9.5, "centre_eV": -5.48, "lower_mark_eV": -6.0, "upper_mark_eV": -4.4}}, "states_at_the_fermi_level_per_eV_per_atom": 0.64, "mean_states_per_eV_per_atom_in_ranges_from_the_fermi_level": {"−1.5 to 0 eV": 0.59, "−0.3 to 0 eV": 0.64, "0 to 0.3 eV": 0.67, "0 to 1.5 eV": 0.94}, "shares_at_the_fermi_level_percent": {"Sc 3d": 63, "Cu 3d": 7, "Au 5d": 2, "the rest": 29}, "states_at_the_fermi_level_per_eV_per_atom_of_its_element": {"Sc 3d": 0.8, "Cu 3d": 0.11, "Au 5d": 0.078}}, "ground_state": {"method": "r²SCAN", "program": "our DFT code", "energy_above_hull_meV_per_atom": 12, "magnetic_order": "none"}, "notes_on_the_results": {"notes": ["Within 1.5 eV of the Fermi level the density of states, per eV and atom and averaged over about 0.1 eV, is highest (1.53) at +0.65 eV. It stays above half of that from +0.38 to +0.93 eV. Within 1.5 eV of the Fermi level it is lowest (0.26) at +1.05 eV."]}, "run_times": {"this_property": ["Our DFT code, r²SCAN single point with density of states (8 atoms, 352 k-points, 1,960-point k-mesh for the density of states): 23 s on 16 vCPUs (AMD EPYC)."]}}